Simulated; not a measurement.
{"formula": "Ni8Si2P", "space_group": "Immm", "property": "optical response and colour of a metal", "method": {"name": "r²SCAN", "program": "dft", "known_error": "In our tests on 21 metals, its reflectance near 633 nm missed the measured one by 4 percentage points in the median, but by 19 to 28 in copper, TiN and AuAl₂, and in an earlier test by 38 in VN."}, "notes": ["The spectrum is that of independent particles, without local fields or spin–orbit coupling. The free electrons' damping isn't calculated, but taken as 0.1 eV. The transitions between bands are smeared by 0.1 eV, and their lifetimes, which would smooth peaks and dips, are left out.", "A reflectance is a flat surface's at normal incidence, and the colour is that of its mirror reflection in daylight. They and ε are means over polarisations. The film is free-standing and has that mean ε, and the sunlight is AM1.5G. The sphere is far smaller than the wavelength, and a value for a range is a mean over photon energy.", "The lowest plasmon is taken as the first energy at which ε₁ rises through zero with an ε₂ under 2, or under 5 if that zero is sharp. The strongest peak of energy loss can lie far higher. Over 8 eV ε₁ often grazes zero, so the plasmon can be many eV wide, and another zero could have counted. Its energy hasn't been tested against measurement."], "structure": {"cell": {"a": 3.627, "b": 6.343, "c": 10.289}, "sites": [["Ni", "4g", 0, 0.3112, 0], ["Ni", "4i", 0, 0, 0.137], ["Ni", "8l", 0, 0.2264, 0.3394], ["Si", "4j", 0.5, 0, 0.3111], ["P", "2b", 0, 0.5, 0.5]], "relaxed_in": "r²SCAN", "starting_structure": "a calculated one from the Alexandria database"}, "values": {"unscreened_plasma_energy_of_free_electrons_eV": 3.5, "least_unscreened_plasma_energy_over_polarisations_eV": 2.95, "polarisation_of_plasmon_and_onset": "along b", "lowest_plasmon_eV": 20.33, "interband_onset_eV": null, "reflectance_percent": {"450 nm": 46, "550 nm": 56, "633 nm": 60, "650 nm": 61}, "permittivity_at_633_nm": {"ε1": -6.3, "ε2": 19}, "interband_ε2": {"0.5 eV": 78, "0.75 eV": 60, "1 eV": 43, "1.25 eV": 36, "1.5 eV": 29, "2 eV": 18, "3 eV": 9.6, "5 eV": 7.4}, "plasmonic_quality_−ε1/ε2_at_633_nm": 0.34, "colour_CIELAB": {"L*": 80, "a*": 0, "b*": 9, "C*": 9}, "sunlight_absorbed_by_an_opaque_piece_percent": 39, "daylight_through_a_10_nm_film_percent": 28, "width_of_hyperbolic_range_eV": 0.0, "absorption_of_a_small_sphere_in_water_um2_per_um3": {"400 to 700 nm": 20, "700 to 1350 nm": 4.6}, "mean_interband_ε2_from_800_to_2500_nm": 47}, "ground_state": {"method": "r²SCAN", "program": "dft", "energy_above_hull_meV_per_atom": 91, "magnetic_order": "none"}, "notes_on_the_results": {"notes": ["The free electrons' plasma energy is 3.50 eV (2.9 along a, 4.0 along b and 3.5 along c). The plasmon is given for light polarised along b, where the crystal conducts best. That polarisation's ε₁ first rises through zero at 2.90 eV, but with an ε₂ of 11 that is too damped to count as a plasmon. The lowest zero that is sharp, or has little loss, is the plasmon at 20.33 eV.", "For light polarised along b, the ε₂ of the transitions between bands is already over 1 at 0.3 eV, the lowest energy that is looked at, so no onset is given. A clear window, in which it stays under 1 just above the plasmon, is looked for only where the plasmon lies under 5 eV.", "At 633 nm, depending on the polarisation, it reflects 62% along a, 56% along b and 62% along c, a contrast of 6 points.", "The absorption of a small sphere of it in water has no strong, clear peak between 0.5 and 5 eV, but rises to 53 μm² per μm³ by 5 eV. The sphere's plasmon needs ε₁ near −3.5 and a small ε₂.", "From 6.46 eV to 8 eV, the highest that is looked at, ε₁ is negative for one polarisation and positive for another, and that is the widest of several such stretches. But to count as hyperbolic it has to be larger in size than ε₂ in both, and no such range is 0.05 eV wide. Within that stretch it comes nearest at 7.52 eV, where ε is 0.23 + 5.8i along a, 0.64 + 6.2i along b and −1.2 + 6.1i along c.", "The remaining notes are on the crystal's structure and ground state.", "Another structure of this formula, one from Alexandria in space group C2/m, lies 50 meV per atom below the crystal."]}, "run_times": {"this_property": ["r²SCAN single point with independent-particle optics (11 atoms, 540 k-points, 270-point k-mesh for the optics, 160 bands, k·p interpolation between the k-points): 3.4 min on 4 vCPUs (Intel Xeon)."]}}